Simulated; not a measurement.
{"formula": "Ba2YCu3O7", "space_group": "Pmmm", "property": "the elastic constants, and the bulk, shear and Young's moduli, in a hybrid", "method": {"name": "small strains in a hybrid, starting from the crystal as relaxed in r²SCANh", "program": "dft", "run_in": "r²SCANh", "by_quantity": ["bulk modulus: r²SCANh, Hill's mean"], "in_general": "The crystal is strained slightly along each independent direction, in the hybrid that relaxed it and its own magnetic order. Each cell's atoms are relaxed on a coarse k-mesh, and r²SCAN's change of stress on a fine one corrects for that, except in a magnetic or correlated insulator, or where a strain nearly closes r²SCAN's gap. The moduli are Hill's means at 0 K. The DFT code relaxes the crystal and each strained cell's atoms, and gives the stresses. Our own scripts combine them and fit the constants.", "caveats": ["Those differ slightly, which adds to the error of any difference between the runs, and can by itself fail a check."]}, "caution": "Some of these results are doubtful; see the notes after them.", "structure": {"cell": {"a": 3.829, "b": 3.852, "c": 11.641}, "sites": [["Ba", "2q", 0, 0, 0.315], ["Y", "1a", 0, 0, 0], ["Cu", "1h", 0.5, 0.5, 0.5], ["Cu", "2t", 0.5, 0.5, 0.1429], ["O", "1d", 0.5, 0, 0.5], ["O", "2r", 0, 0.5, 0.1225], ["O", "2s", 0.5, 0, 0.122], ["O", "2t", 0.5, 0.5, 0.3433]], "relaxed_in": "r²SCANh", "starting_structure": "a measured one from the Crystallography Open Database"}, "values": {"bulk_modulus_in_GPa": 126, "shear_modulus_in_GPa": 67, "Young's_modulus_in_GPa": 171}, "notes_on_the_results": {"notes": ["The DFT code strained the relaxed crystal in r²SCANh. Its largest moment is 0.59 μB. Its stresses are corrected for a coarse k-mesh by runs of r²SCAN. r²SCAN has next to no gap there, so a second coarse mesh checks that correction. With unscreened exchange a metal's shear constants may be further off.", "Elastic constants in GPa (atoms relaxed under strains of about 2%, x along a and y in the plane of a and b): C₁₁ = 243, C₁₂ = 126, C₁₃ = 64.0, C₂₂ = 282, C₂₃ = 61.2, C₃₃ = 162, C₄₄ = 59.2, C₅₅ = 45.6, C₆₆ = 101.", "A polycrystal, by Hill's mean: bulk modulus 126 GPa, shear modulus 67.0 GPa, Young's modulus 171 GPa, Poisson's ratio 0.27.", "With 25 k-points on the coarse mesh in place of 9, the bulk and shear moduli are 126 and 67.5 GPa, and single strains' stiffnesses move by up to 3%.", "Held at r²SCANh's lattice and not its own, and with its atoms relaxed, r²SCAN gives a bulk modulus of 127 GPa and a shear modulus of 65.6 GPa."], "on_the_method": {"caveats": ["The DFT code strained the relaxed crystal in r²SCANh. Its largest moment is 0.59 μB. Its stresses are corrected for a coarse k-mesh by runs of r²SCAN.", "r²SCAN has next to no gap there, so a second coarse mesh checks that correction. With unscreened exchange a metal's shear constants may be further off.", "With 25 k-points on the coarse mesh in place of 9, the bulk and shear moduli are 126 and 67.5 GPa, and single strains' stiffnesses move by up to 3%."]}}, "run_times": {"this_calculation": ["r²SCAN relaxation in a fixed cell for the elastic constants, 14 runs (26 atoms, 10×10×10 k-mesh, spin-polarised): from 7.9 min (8 steps) to 57 min (7 steps) on 16 vCPUs, summing to 6.3 h.", "r²SCANh relaxation in a fixed cell for the elastic constants, 7 runs (26 atoms, 9 k-points, spin-polarised): from 9.0 min (6 steps) to 31 min (19 steps) on 16 vCPUs (AMD EPYC), summing to 2.0 h.", "r²SCAN single point for the elastic constants, 26 runs (26 atoms, spin-polarised): from 18 s (9 k-points) to 71 s (25 k-points) on 4 vCPUs, summing to 17 min.", "r²SCAN single point for the elastic constants, 14 runs (26 atoms, 10×10×10 k-mesh, spin-polarised): 3.1 to 7.6 min each on 16 vCPUs (AMD EPYC), summing to 77 min.", "r²SCANh single point for the elastic constants, 6 runs (26 atoms, 25 k-points, spin-polarised): 7.9 to 17 min each on 16 vCPUs (AMD EPYC), summing to 71 min.", "Together these used 173 vCPU-hours."]}}